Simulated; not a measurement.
{"formula": "ZrP2Se", "space_group": "Pm", "property": "orbital make-up of the electronic states", "method": {"name": "r²SCAN+rVV10, with Löwdin's projections of the states", "program": "our DFT code", "known_error": "In our tests on 61 crystals, our DFT code and VASP agreed within 0.05 eV on a centre and 1 point on a share nine times in ten, but another choice of orbitals often changes a share by 10 to 60% of itself, and typically moves a centre by 0.1 eV, or by 0.3 for an early metal's d and 0.7 for a metal's p."}, "notes": ["Our DFT code projects the states on free atoms' orbitals, made orthogonal by Löwdin's method, and our own script averages over energy, so counts and shares are approximate.", "A shell's centre is the mean energy of the middle 80% of its filled states, over all its element's atoms, and its marks are the means around their 10% and 90% points. Its count includes its share of the bonds, so a formally empty shell has one too.", "Energies are from the Fermi level, and states are counted down to −17 eV. A shell may have gaps between its marks, so its centre is a mean and needn't be a level. Weight in a distant band can pull a mark far out, and the centre too.", "Densities of states are of both spins, and are converged to about 5%, except beside narrow peaks and in dips. Those at the Fermi level are averaged over about 0.1 eV, so beside a steep edge they take in its tail.", "The rest of the states lies in shells that aren't named, such as most elements' outer s, or in no orbital, as between the atoms. Most metals' empty p shells aren't projected on, so their neighbours' counts and shares take in part of that weight.", "These states are calculated without spin–orbit coupling, which would split Se 4p."], "caution": "The crystal's structure or ground state is in some doubt; see the notes after the results.", "values": {"filled_shells": {"Zr 4d": {"electrons_per_atom": 2.9, "centre_eV": null, "lower_mark_eV": null, "upper_mark_eV": -0.6}, "P 3p": {"electrons_per_atom": 3.4, "centre_eV": null, "lower_mark_eV": null, "upper_mark_eV": -0.9}, "Se 4p": {"electrons_per_atom": 4.5, "centre_eV": -3.11, "lower_mark_eV": -4.9, "upper_mark_eV": -1.6}}, "states_at_the_fermi_level_per_eV_per_atom": 0.059, "mean_states_per_eV_per_atom_in_ranges_from_the_fermi_level": {"−1.5 to 0 eV": 0.5, "−0.3 to 0 eV": 0.34, "0 to 0.3 eV": 0.026, "0 to 1.5 eV": 0.17}, "shares_at_the_fermi_level_percent": {"P 3p": 40, "Zr 4d": 31, "Se 4p": 8, "the rest": 21}, "states_at_the_fermi_level_per_eV_per_atom_of_its_element": {"Zr 4d": 0.074, "P 3p": 0.047, "Se 4p": 0.019}}, "structure": {"cell": {"a": 3.589, "b": 3.423, "c": 6.812, "beta": 91.89}, "sites": [["Zr", "1a", 0, 0, 0], ["P", "1a", 0.4635, 0, 0.704], ["P", "1b", 1.0673, 0.5, 0.668], ["Se", "1b", 0.5077, 0.5, 0.175]], "relaxed_in": "r²SCAN+rVV10", "starting_structure": "a calculated one from the Alexandria database"}, "ground_state": {"method": "r²SCAN+rVV10", "program": "our DFT code", "energy_above_hull_meV_per_atom": 87, "magnetic_order": "none"}, "notes_on_the_results": {"notes": ["Part of Zr 4d lies far down, among the s bands, which pull its lower mark down to −9.1 eV, and can pull its centre too, which comes out at −3.01 eV, so neither is given as a value.", "Part of P 3p lies far down, among the s bands, which pull its lower mark down to −9.4 eV, and can pull its centre too, which comes out at −3.69 eV, so neither is given as a value.", "Within 1.5 eV of the Fermi level the density of states, per eV and atom and averaged over about 0.1 eV, is highest (0.78) at −1.10 eV. Within 1.5 eV of the Fermi level it is lowest (0.026) at +0.15 eV.", "The remaining notes are on the crystal's structure and ground state.", "The crystal's relaxation moved far from the starting structure.", "The ground state's bands, in r²SCAN+rVV10, touch or overlap only slightly, and that functional can close a real gap."]}, "run_times": {"this_property": ["Our DFT code, r²SCAN+rVV10 single point with density of states (4 atoms, 500 k-points, 3,420-point k-mesh for the density of states): 21 s on 16 vCPUs (AMD EPYC)."]}}